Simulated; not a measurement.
{"material": "amorphous Ge₂₃P₇Se₃₉S₃₁", "nominal_atomic_percent": {"Ge": 23.0, "P": 7.0, "S": 31.0, "Se": 39.0}, "how_its_cells_were_made": "A learned potential (a NEP) cooled 6 melts of about 100 atoms (starting temperature 1200 K) at 0.7 K/ps, under 0.3 GPa, and another, PET-MAD, annealed them. VASP, in r²SCAN+rVV10 without spin, then relaxed each glass's atoms and volume at 0 K. The melts were cooled under a load, which was chosen to bring six trial glasses near their measured densities. So fast a quench leaves more disorder than a real glass has, and the composition may really crystallise or unmix.", "cell": "Number 6 of 6. One cell's values scatter about the glass's.", "atoms_in_the_cell": {"Ge": 23, "P": 8, "S": 31, "Se": 39}, "structure": {"method": "A learned potential's quench, last relaxed in r²SCAN+rVV10 by our DFT code.", "cubic_cell_side_angstrom": 14.189, "positions_angstrom": {"Ge": [[4.34, 0.33, 10.78], [9.56, 11.8, 11.33], [9.96, 8.68, 9.92], [12.5, 1.32, 8.87], [11.92, 8.94, 3.33], [10.24, 1.07, 11.88], [7.87, 2.37, 14.0], [3.7, 11.41, 12.69], [0.72, 6.71, 7.08], [1.37, 0.3, 2.76], [0.65, 3.53, 1.46], [5.32, 7.03, 7.44], [4.76, 2.9, 12.15], [3.4, 11.3, 2.32], [13.15, 7.39, 10.32], [5.65, 9.97, 5.32], [8.79, 13.31, 0.21], [5.22, 6.06, 10.27], [7.92, 3.43, 3.29], [11.61, 13.74, 6.49], [11.87, 9.66, 12.56], [6.62, 6.93, 13.8], [12.3, 5.77, 2.2]], "P": [[7.0, 12.63, 3.32], [12.01, 10.58, 5.97], [4.45, 8.8, 0.34], [6.07, 1.52, 5.24], [1.59, 12.69, 0.47], [8.62, 6.71, 2.52], [13.85, 5.07, 13.37], [10.58, 5.53, 8.78]], "S": [[13.55, 7.52, 2.81], [11.98, 5.76, 0.0], [13.88, 2.95, 13.72], [3.57, 2.26, 7.92], [11.86, 10.49, 0.46], [13.84, 3.11, 8.73], [10.67, 0.21, 13.91], [7.5, 10.81, 4.27], [1.2, 5.53, 0.63], [6.97, 0.31, 14.05], [6.0, 2.12, 3.27], [5.99, 1.83, 10.62], [8.93, 6.98, 8.98], [4.46, 7.94, 9.3], [3.04, 13.17, 3.55], [3.3, 1.24, 12.54], [14.09, 13.74, 1.2], [7.13, 5.52, 3.48], [10.09, 8.41, 12.17], [8.57, 11.39, 13.31], [3.72, 9.18, 12.51], [5.99, 5.12, 8.38], [10.37, 5.79, 3.42], [6.55, 9.07, 0.24], [0.67, 8.72, 6.1], [4.51, 6.65, 0.28], [10.35, 11.93, 6.14], [4.81, 11.04, 7.11], [11.78, 11.56, 11.37], [13.77, 8.56, 12.17], [7.17, 2.82, 6.44]], "Se": [[1.07, 6.82, 9.43], [3.5, 4.72, 11.25], [6.98, 13.68, 5.44], [8.62, 5.91, 0.38], [11.75, 5.54, 10.78], [13.82, 3.59, 6.57], [2.73, 11.59, 6.59], [7.17, 6.42, 11.56], [0.2, 1.0, 4.69], [10.37, 9.26, 1.55], [12.08, 8.91, 8.86], [1.36, 10.58, 1.35], [1.46, 12.33, 12.43], [8.52, 10.51, 9.63], [12.21, 0.27, 4.25], [9.37, 2.7, 1.65], [3.85, 1.88, 5.79], [3.99, 6.67, 5.54], [9.45, 3.69, 9.15], [9.03, 2.7, 5.25], [13.47, 13.51, 7.94], [10.52, 1.37, 7.6], [4.84, 12.02, 0.52], [7.02, 8.29, 6.32], [3.99, 9.43, 3.7], [5.04, 12.24, 10.93], [12.5, 1.26, 11.23], [2.95, 0.34, 8.83], [12.94, 10.98, 3.87], [13.22, 3.78, 3.16], [1.28, 10.16, 7.67], [2.36, 5.17, 6.26], [8.95, 13.89, 10.49], [9.0, 3.1, 12.03], [5.83, 3.62, 14.15], [9.13, 12.92, 2.56], [2.54, 2.24, 2.02], [10.87, 8.64, 5.42], [12.86, 5.73, 6.41]]}}, "density": {"method": "The volume that VASP's r²SCAN+rVV10 gave after the learned potential's quench.", "known_error": "It was about 4% under the measured density in 32 chalcogenide glasses and films.", "g_per_cm3": 3.48}, "thermal_conductivity": {"method": "Calculated by the harmonic theory of Allen and Feldman, in r²SCAN+rVV10 without spin, by our plane-wave PAW DFT code. That relaxed the cell's atoms again at its volume, to 0.003 eV/Å, and found its force constants by perturbation theory, at 300 eV and Γ. They were interpolated to 4×4×4 wavevectors, with the long-ranged forces of the Born charges. A mode's diffusivity sums its couplings to the others by the heat flux, and we gave that sum's delta function a Gaussian's standard deviation of 0.5 meV, which is four spacings of the lower half of the modes. The modes have Bose–Einstein statistics, and the structure is frozen at every temperature. Anharmonicity, the long free paths of sound waves, any electrons' heat and a film's interfaces are left out.", "known_error": "It usually reads low, and it failed its check on changes. For about 35 chalcogenide glasses and films at room temperature, it gave a median of about 0.75 of the measured value, and 0.6 to 1.15 for eight in ten. Most bulk selenides read about 0.7, as did Ge₂Sb₂Te₅, the best-measured film, while one laboratory's films and two Te-rich glasses mostly read high. It followed the changes among bulk Ge–Ga–Se glasses, but among like tellurides it did worse than assuming none. Other temperatures are unchecked, and many such glasses soften or crystallise below 600 K.", "cautions": ["Some of these results are doubtful; see the notes after them."], "at_300_k_w_per_m_k": 0.164, "along_x_y_and_z_at_300_k_w_per_m_k": [0.11, 0.208, 0.174], "by_temperature_w_per_m_k": {"100 K": 0.142, "150 K": 0.154, "200 K": 0.159, "250 K": 0.162, "300 K": 0.164, "400 K": 0.166, "500 K": 0.167, "600 K": 0.168}, "notes_on_the_results": {"cautions": ["In this cell, some interpolated modes away from Γ are imaginary, and are left out."]}}, "dielectric_response": {"method": "Perturbation theory in r²SCAN+rVV10 by our DFT code, on one shifted k-point, with the ions' part from the harmonic modes at Γ. One soft mode can dominate that part in a cell.", "known_error": "These weren't checked against measurements, and defect levels in a quenched cell's gap can inflate them. In 99 chalcogenide cells the electronic constant was a median 6% above that of a method in VASP, and the static one 9%.", "electronic_dielectric_constant": 5.99, "static_dielectric_constant": 8.6, "mean_born_charges_e": {"Ge": 2.51, "P": 1.57, "S": -1.23, "Se": -0.82}}, "run_times": ["r²SCAN+rVV10 relaxation, perturbation theory with a field and Allen–Feldman sums in our DFT code (101 atoms): 824 s on 16 vCPUs (AMD EPYC)."]}